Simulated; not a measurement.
{"formula": "Co2Ni3Pt3", "space_group": "Immm", "property": "magnetic moments under pressure", "method": {"name": "r²SCAN, from cells of slightly less and more volume with the shape and atoms relaxed, at 0 K", "program": "dft", "known_error": "In our tests of r²SCAN on three strongly magnetic metals, the net moment's fall with pressure was within 12% of the measured one in two of them, but three times too small in YFe₂, and in 29 crystals whose d ln m/d ln V was 1 or more, another meta-GGA found no magnetic order in half, and typically differed by a factor of two in the rest."}, "notes": ["The values leave out spin–orbit coupling.", "The remaining notes are on the crystal's structure and ground state.", "r²SCAN puts the magnetic metals Cr, Fe and Co too low in energy beside many of their compounds, so one that has been made can seem unstable, most of all where that element is among its competing phases.", "r²SCAN can give a metal moments that are too large, or that the real one lacks, and can choose the wrong order."], "values": {"log_moment_slope_with_log_volume": 0.53, "hydrostatic_bulk_modulus_GPa": 231}, "structure": {"cell": {"a": 3.585, "b": 3.735, "c": 14.999}, "sites": [["Co", "4i", 0, 0, 0.2503], ["Ni", "2a", 0, 0, 0], ["Ni", "4j", 0.5, 0, 0.3694], ["Pt", "2c", 0.5, 0.5, 0], ["Pt", "4j", 0.5, 0, 0.1299]], "relaxed_in": "r²SCAN", "starting_structure": "a calculated one from the Alexandria database"}, "ground_state": {"method": "r²SCAN", "program": "dft", "energy_above_hull_meV_per_atom": 11, "magnetic_order": "ferromagnetic"}, "notes_on_the_results": {"notes": ["With 2% less and more volume (steps of 0.02 in ln V), and the shape and atoms relaxed, in the same magnetic order, the pressure changes by +4.86 and −4.38 GPa, which is a bulk modulus of 231 GPa. Each 1% of volume changes a by 0.33%, b by 0.34% and c by 0.33%.", "The integral of the spin density's size, which is 1.08 μB per atom, changes by −1.10% when squeezed and by +1.00% when stretched, so d ln m/d ln V is 0.53. The net moment changes by −0.064 and +0.056 μB per formula unit."]}, "run_times": {"this_property": ["r²SCAN relaxation in a fixed cell, 8 runs (8 atoms, 1,125 k-points, spin-polarised): from 25 s (2 steps) to 36 s (3 steps) on 16 vCPUs (AMD EPYC), summing to 4.2 min."]}}